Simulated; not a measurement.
{"formula": "Np2N", "space_group": "P-3m1", "property": "Mössbauer parameters", "of": {"nucleus": "237Np"}, "method": {"name": "r²SCAN", "program": "dft", "known_error": "In our tests its isomer shifts missed 6 measured ones by 6 mm/s on average, of a range of 92."}, "notes": ["The parameters are for atoms at rest. They are calculated with harder PAW data than usual. Velocities are for the γ ray of 59.54 keV. The coupling is eQVzz, for the ground level's tabulated quadrupole moment Q of +3886 mb (Stone, IAEA, INDC(NDS)-0833, 2021).", "The isomer shift is against NpAl₂, from the density at the nucleus by a straight line that is fitted to the measured shifts of 6 sites. So few sites, of which only one is in a metal, make the known error itself unsure. The one of Np(VI) was missed by 16 mm/s when it was left out of the fit. We haven't compared this nucleus's calculated couplings with measured ones.", "Spin–orbit coupling is left out, which can move the gradients at and beside Np. In our tests it moved some heavy elements' by next to nothing, and Bi's in Bi₂Se₃ by over half.", "The gradients are those of the magnetic state, whose order, uneven filling of the orbitals or slight distortion can give a site a gradient or an asymmetry that the structure's symmetry forbids.", "The remaining notes are on the crystal's structure and ground state.", "A partly filled 5f shell has several states in r²SCAN, and a calculation can end in one that is up to 0.1 eV per atom above the lowest, with another gap and another ranking of the magnetic orders. In our tests, r²SCAN's volumes for metals with moments on uranium, plutonium or americium ran from 6% too small to 15% too large.", "The ground state's moments on neptunium are the spins alone, without the orbital moments that spin–orbit coupling brings. The real moments on neptunium, and their order, may be quite different, and in many such metals they vanish.", "DFT can miss strong correlation in the 5f bands of neptunium, so the real states at the Fermi level may be quite different."], "caution": "The crystal's structure or ground state is in some doubt; see the notes after the results.", "structure": {"cell": {"a": 3.378, "c": 4.383}, "sites": [["Np", "2d", "1/3", "2/3", 0.3344], ["N", "1a", 0, 0, 0]], "relaxed_in": "r²SCAN", "starting_structure": "a guess, made by putting other elements into another crystal's structure, and relaxing or resizing it with learned potentials"}, "values": {"sites": {"Np": {"isomer_shift_mm_per_s": 4, "quadrupole_coupling_mm_per_s": null}}}, "ground_state": {"method": "r²SCAN", "program": "dft", "energy_above_hull_meV_per_atom": 9, "magnetic_order": "antiferromagnetic"}, "notes_on_the_results": {"notes": ["At Np the calculation gives a quadrupole coupling eQVzz of −30.14 mm/s, from Vzz = −15.4 along c and η = 0, with Vzz in 10²¹ V/m².", "No quadrupole coupling is given as a value, since the f shell may be partly filled, and this calculation can't be relied on for which of its orbitals are filled.", "No hyperfine field is given, since at Np it usually comes mostly from the 5f electrons' orbital moment, which needs spin–orbit coupling.", "The remaining notes are on the crystal's structure and ground state.", "Only some starts reach its moments, and DFT often gives such a metal moments that the real one lacks, so this one's may not be real.", "The moments vanish in a run with spin–orbit coupling, so the magnetic order that is given may exist only without it."]}, "run_times": {"this_property": ["r²SCAN single point with electric field gradients, 2 runs (6 atoms, spin-polarised, 800 eV cutoff): 1.8 min (2,888 k-points) and 3.0 min (4,608 k-points) on 16 vCPUs (Intel Xeon)."]}}